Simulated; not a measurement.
{"title": "CH₃* + H* → CH₄(g), at two neighbouring top atoms (B–CH₃ and Ga–H) on otherwise H-covered GaN(0001)", "sort": "recombinative desorption", "process": "epitaxy on GaN from the vapour, or its doping, pretreatment or contamination", "equation": "CH₃* + H* → CH₄(g)", "surface": "H-covered GaN(0001): the face that ends in Ga. Three top atoms in four bear H, except at the reacting site. The site is two neighbouring top atoms (B and Ga), of which the first bears CH₃ and the second H. In the equation, * marks a group on the surface.", "series": [{"series": "recombinative desorption, as the site's atoms change (reaction: CH₃* + H* → CH₄(g); crystal: GaN; face: (0001); cover of the other sites: H; site: two neighbouring top atoms)", "what_changes": "the site's atoms", "here": "at two neighbouring top atoms (B–CH₃ and Ga–H), with one top atom in four uncovered"}, {"series": "recombinative desorption, as the reaction changes (crystal: GaN; face: (0001); cover of the other sites: H; site: two neighbouring top atoms; site's atoms: B and Ga)", "what_changes": "the reaction", "here": "CH₃* + H* → CH₄(g), at two neighbouring top atoms (B–CH₃ and Ga–H), with one top atom in four uncovered"}], "method": {"slab": "The slab has 8 atomic layers, and was built at the bulk's r²SCAN+rVV10 lattice constants. Its lowest two layers are held, as is the underside's ending of H on three dangling bonds in four and BF₃ on the fourth. The top's reconstruction and cover were chosen, and weren't tested against others. For this record DFT relaxed all but the 45 held atoms of the slab's 129 (Ga₄₇B₄CH₂₀N₄₈F₉), in a periodic cell of 11.01 by 11.01 Å at 120° (1.05 nm²) that is 27.5 Å high.", "dft": "Plane-wave PAW DFT in our DFT code, with a cutoff of 570 eV (around which the plane waves fade out), a 2×2 mesh of k-points shifted from Γ by 0.5 and 0.5 of a step, Gaussian smearing of 0.02 eV and a dipole correction. Each gas is one molecule in a box, at the same cutoff. Structures were converged on r²SCAN+rVV10's own forces, to 0.03 eV/Å unless a doubt says otherwise, by our optimiser, in which a learned potential only chooses the next point. Each energy is then a single point with a search for lower electronic states, magnetic ones included. The values in HSE06-D3(BJ), rev-vdW-DF2, RPBE and ωB97M-V are such single points on r²SCAN+rVV10's structures, and not those methods' own minima or saddles. RPBE has no dispersion term, so can put a state that dispersion binds, as it does a large adsorbed molecule, far too high.", "search": "Paths were searched with the potential PET-MAD (PET-MAD-S 1.6, learned from r²SCAN without spin), with D3(BJ) added. From 1 choice of reacting atoms it relaxed 109 poses with the bonds half made, tried to climb from 8 of them to saddles, and drove the bonds from 10 other starts, and found 13 paths, repeats included. 2 of the lowest paths were then tried in DFT. The record gives one that runs downhill from the gas if there is one, and otherwise the lowest, preferring those without side reactions. Each saddle has a negative curvature in DFT, and was followed down on both sides. A lower path, or another reaction altogether, may exist.", "zero_point_terms": "They are harmonic, from the vibrations of 12 atoms at and around the reacting bonds, with all the others held. Each is for r²SCAN+rVV10's own states, and needn't suit a method whose value is between others."}, "known_errors": ["This sort of step missed our check against measurements. Against 6 measured barriers to the desorption of H₂ from Si, Ge and diamond, and of HCl and HBr from Ge, with zero-point terms added and the lowest of our mechanisms for each, r²SCAN+rVV10 was off by 0.33 eV on average (15% of their mean size), and too high in 4. On the same structures the error was 0.34 eV (15%) in HSE06-D3(BJ), 0.43 eV (19%) in rev-vdW-DF2, 0.49 eV (21%) in RPBE. Of 8 differences over 0.3 eV between those cases, r²SCAN+rVV10 had the right sign in 8, and was off by 0.63 eV (39%) on average. Most of the references rest on desorption peaks with an assumed prefactor, and are uncertain by about 15%. The largest misses, on diamond, are each for one mechanism. ", "In 94 random steps of this kind, a second search with two to four times the tries found a path more than 0.1 eV lower, or one with no barrier, in 6, where barriers averaged 1.0 eV. Six slower ones hadn't ended, and neither search can find a mechanism that wasn't among its routes.", "On our structures, mostly of non-metals, VASP's single points repeated 133 of r²SCAN+rVV10's barriers to 0.008 eV on average (1% of their mean size), and 159 reaction energies to 0.012 eV (1%). A finer k-mesh moved such values by under 0.01 eV on average (under 1%), and by 0.17 eV at most.", "Energies are electronic ones, extrapolated to no smearing, with no zero-point, thermal or entropy terms and no spin–orbit coupling. They hold for this slab and coverage, and the slab's size wasn't varied for this case."], "doubts": ["Some of these results are doubtful; see the notes after them."], "reacting_bonds": {"site_and_mechanism": "the two groups join and leave", "bonds_to_form": ["C126–H125"], "bonds_to_break": ["B6–C126", "Ga3–H125"]}, "outcome": "Two saddles were found on the path.", "values": [{"quantity": "barrier", "definition": "The energy of saddle 2 less that of intermediate 1. It's the path's largest rise from a minimum to a later saddle.", "eV": {"r²SCAN+rVV10": 2.39, "HSE06-D3(BJ)": 2.47, "rev-vdW-DF2": 2.18, "RPBE": 2.22, "ωB97M-V": 2.72}, "agreement": "The slab's 4 methods with dispersion span 0.54 eV, or 23% of r²SCAN+rVV10's value.", "zero_point_term_to_add_eV": {"r²SCAN+rVV10": -0.08}}, {"quantity": "reverse barrier, out of an earlier well", "definition": "The energy of saddle 1 less that of intermediate 1. It's the largest such rise on the way back from the path's end. Intermediate 1 comes before the step's own change is complete, and from the path's end back to it the largest rise is only 0.62 eV in r²SCAN+rVV10.", "eV": {"r²SCAN+rVV10": 2.6, "HSE06-D3(BJ)": 2.62, "rev-vdW-DF2": 2.45, "RPBE": 2.55, "ωB97M-V": 2.69}, "agreement": "The slab's 4 methods with dispersion span 0.24 eV, or 9% of r²SCAN+rVV10's value.", "zero_point_term_to_add_eV": {"r²SCAN+rVV10": -0.07}}, {"quantity": "reaction energy", "definition": "The energy of the products apart less that of the surface before the step. It's negative where the step releases energy. The surface after is the lowest of 2 relaxed forms.", "eV": {"r²SCAN+rVV10": 1.48, "HSE06-D3(BJ)": 1.55, "rev-vdW-DF2": 1.11, "RPBE": 0.46, "ωB97M-V": 1.49}, "agreement": "The slab's 4 methods with dispersion agree on the sign, and span 0.44 eV, or 30% of r²SCAN+rVV10's value. RPBE, without dispersion, has the same sign as r²SCAN+rVV10.", "zero_point_term_to_add_eV": {"r²SCAN+rVV10": -0.01}}, {"quantity": "reaction energy before anything leaves", "definition": "The energy of the path's end less that of the surface before the step.", "eV": {"r²SCAN+rVV10": 1.17, "HSE06-D3(BJ)": 1.22, "rev-vdW-DF2": 0.91, "RPBE": 0.7, "ωB97M-V": 1.12}, "agreement": "The slab's 4 methods with dispersion agree on the sign, and span 0.31 eV, or 26% of r²SCAN+rVV10's value. RPBE, without dispersion, has the same sign as r²SCAN+rVV10.", "zero_point_term_to_add_eV": {"r²SCAN+rVV10": 0.02}}, {"quantity": "desorption energy of what leaves", "definition": "The energy of the products apart less that of the path's end. It includes the surface's relaxation afterwards, and no barrier to it was searched for.", "eV": {"r²SCAN+rVV10": 0.31, "HSE06-D3(BJ)": 0.33, "rev-vdW-DF2": 0.2, "RPBE": -0.24, "ωB97M-V": 0.36}, "agreement": "The slab's 4 methods with dispersion agree on the sign, and span 0.16 eV, or 52% of r²SCAN+rVV10's value. RPBE, without dispersion, has the opposite sign to r²SCAN+rVV10.", "zero_point_term_to_add_eV": {"r²SCAN+rVV10": -0.04}}], "rate_constants": {"about": "log₁₀ of rates in s⁻¹ over one saddle at one site, by harmonic transition-state theory. Each takes its method's energies, and r²SCAN+rVV10's quantum vibrations of the atoms that the zero-point terms cover, with those under 50 cm⁻¹ raised to that. The spread is that of the methods with dispersion. It isn't the whole error, since tunnelling, other paths, anharmonic motion and the other atoms' entropy are left out. None is given where a barrier is too low for the theory, or from a molecule that the method binds by under 3kT. They haven't been checked against measurements, and aren't rates of growth or etching.", "tables": [{"of": "From intermediate 1 over saddle 2.", "rates": [{"celsius": 700, "log10_per_second": {"r²SCAN+rVV10": 1.2, "HSE06-D3(BJ)": 0.8, "rev-vdW-DF2": 2.3, "RPBE": 2.1, "ωB97M-V": -0.5}, "spread_in_decades": 2.8}, {"celsius": 900, "log10_per_second": {"r²SCAN+rVV10": 3.3, "HSE06-D3(BJ)": 3.0, "rev-vdW-DF2": 4.2, "RPBE": 4.0, "ωB97M-V": 1.9}, "spread_in_decades": 2.3}, {"celsius": 1100, "log10_per_second": {"r²SCAN+rVV10": 4.8, "HSE06-D3(BJ)": 4.5, "rev-vdW-DF2": 5.6, "RPBE": 5.4, "ωB97M-V": 3.6}, "spread_in_decades": 2.0}]}, {"of": "Backwards from intermediate 1 over saddle 1.", "rates": [{"celsius": 700, "log10_per_second": {"r²SCAN+rVV10": -0.3, "HSE06-D3(BJ)": -0.4, "rev-vdW-DF2": 0.5, "RPBE": 0.0, "ωB97M-V": -0.7}, "spread_in_decades": 1.2}, {"celsius": 900, "log10_per_second": {"r²SCAN+rVV10": 2.0, "HSE06-D3(BJ)": 1.9, "rev-vdW-DF2": 2.6, "RPBE": 2.2, "ωB97M-V": 1.6}, "spread_in_decades": 1.0}, {"celsius": 1100, "log10_per_second": {"r²SCAN+rVV10": 3.6, "HSE06-D3(BJ)": 3.5, "rev-vdW-DF2": 4.1, "RPBE": 3.8, "ωB97M-V": 3.3}, "spread_in_decades": 0.8}]}]}, "states": {"about": "All of these are r²SCAN+rVV10's, unless a key names another method. An atom's number is its place in the cell, and a bonded neighbour is any atom within about 1.3 times the sum of the covalent radii, which at a saddle can be a mere contact. Energies count from the surface before the step, with any arriving gas far away. An imaginary wavenumber is from DFT's curvature along a direction that the optimiser's model gave, so its size is a lower limit. Stiff vibrations are the harmonic ones above 1300 cm⁻¹, of the atoms around the reacting bonds alone. A slab's gap and edges are those of the whole thin slab at its k-points, surface states and underside included, so they aren't the material's own. Those points omit Γ, so they can overstate even the slab's gap, and serve only to compare states. Where a molecule has no bound empty level, its LUMO is a state of its box. The dipole is the whole cell's, and is positive where its positive end is on top.", "in_order": [{"state": "the surface before the step", "is": "a minimum", "energy_eV": 0.0, "lengths_Å": {"C126–H125": 3.18, "B6–C126": 1.6, "Ga3–H125": 1.55}, "stiff_vibrations_per_cm": [1351, 1456, 1458, 1993, 3002, 3051, 3102], "bonded_neighbours_Å": {"Ga3": "H125 1.55, N13 1.97, N15 2.01, N17 2.02", "B6": "C126 1.60, N17 1.64, N16 1.70, N20 1.70", "H125": "Ga3 1.55", "C126": "H129 1.09, H128 1.10, H127 1.10, B6 1.60"}, "bader_charges_e": {"Ga3": 1.48, "B6": 2.13, "H125": -0.37, "C126": -0.63}, "gap_eV": {"r²SCAN+rVV10": 3.19, "HSE06-D3(BJ)": 4.08}, "band_edges_from_the_vacuum_eV": {"r²SCAN+rVV10": {"highest_filled": -7.04, "lowest_empty": -3.85}, "HSE06-D3(BJ)": {"highest_filled": -7.56, "lowest_empty": -3.48}}, "dipole_e_Å": 0.69}, {"state": "the path's start", "is": "a minimum", "energy_eV": 0.0, "lengths_Å": {"C126–H125": 3.18, "B6–C126": 1.6, "Ga3–H125": 1.55}}, {"state": "saddle 1", "is": "a saddle", "energy_eV": 2.0, "lengths_Å": {"C126–H125": 2.89, "B6–C126": 2.11, "Ga3–H125": 1.54}, "angles_deg": {"B6–C126–H125": 96, "Ga3–H125–C126": 79}, "imaginary_wavenumber_per_cm": 601, "stiff_vibrations_per_cm": [1392, 1414, 1992, 2937, 2959, 3163], "bonded_neighbours_Å": {"Ga3": "H125 1.54, N13 1.95, N15 2.00, N17 2.04", "B6": "N16 1.57, N17 1.57, N20 1.68", "H125": "Ga3 1.54", "C126": "H129 1.08, H128 1.10, H127 1.11, Ga1 2.39"}, "bader_charges_e": {"Ga3": 1.49, "B6": 2.12, "H125": -0.38, "C126": -0.54}, "gap_eV": {"r²SCAN+rVV10": 2.63, "HSE06-D3(BJ)": 3.45}, "dipole_e_Å": 0.78, "other_bonds_since_the_reactants": "Ga1–C126 formed"}, {"state": "intermediate 1", "is": "a minimum", "energy_eV": -0.6, "lengths_Å": {"C126–H125": 3.18, "B6–C126": 3.95, "Ga3–H125": 1.54}, "stiff_vibrations_per_cm": [1444, 1449, 2004, 3040, 3118, 3131], "bonded_neighbours_Å": {"Ga3": "H125 1.54, N13 1.94, N15 2.02, N17 2.08", "B6": "N16 1.51, N17 1.51, N20 1.55", "H125": "Ga3 1.54", "C126": "H127 1.09, H128 1.09, H129 1.09, Ga1 1.96"}, "bader_charges_e": {"Ga3": 1.48, "B6": 2.25, "H125": -0.36, "C126": -0.41}, "gap_eV": {"r²SCAN+rVV10": 3.29, "HSE06-D3(BJ)": 4.16}, "dipole_e_Å": 0.67, "other_bonds_since_the_reactants": "Ga1–C126 formed"}, {"state": "saddle 2", "is": "a saddle", "energy_eV": 1.79, "lengths_Å": {"C126–H125": 1.37, "B6–C126": 3.89, "Ga3–H125": 1.9}, "angles_deg": {"B6–C126–H125": 54, "Ga3–H125–C126": 166}, "imaginary_wavenumber_per_cm": 1072, "stiff_vibrations_per_cm": [1421, 1448, 1465, 2857, 3076, 3149], "bonded_neighbours_Å": {"Ga3": "H125 1.90, N13 2.06, N15 2.11, N17 2.29", "B6": "N17 1.48, N16 1.54, N20 1.55", "H125": "C126 1.37, Ga3 1.90", "C126": "H128 1.09, H129 1.09, H127 1.11, H125 1.37, Ga1 2.17"}, "bader_charges_e": {"Ga3": 0.84, "B6": 2.25, "H125": 0.08, "C126": -0.43}, "gap_eV": {"r²SCAN+rVV10": 1.51, "HSE06-D3(BJ)": 2.1}, "dipole_e_Å": 0.84, "other_bonds_since_the_reactants": "Ga1–C126 formed"}, {"state": "the path's end", "is": "a minimum", "energy_eV": 1.17, "lengths_Å": {"C126–H125": 1.1, "B6–C126": 4.34, "Ga3–H125": 3.03}, "stiff_vibrations_per_cm": [1318, 1348, 1534, 1548, 2984, 3080, 3111, 3168], "bonded_neighbours_Å": {"Ga3": "N13 2.16, N15 2.19, N17 2.46", "B6": "N17 1.46, N20 1.55, N16 1.56", "H125": "C126 1.10", "C126": "H129 1.09, H128 1.09, H127 1.09, H125 1.10"}, "bader_charges_e": {"Ga3": 0.63, "B6": 2.25, "H125": -0.02, "C126": -0.07}, "gap_eV": {"r²SCAN+rVV10": 1.4, "HSE06-D3(BJ)": 1.99}, "dipole_e_Å": 0.82, "other_bonds_since_the_reactants": "Ga3–N17 parted"}, {"state": "the surface after the step", "is": "a minimum", "bonded_neighbours_Å": {"Ga3": "N13 2.14, N15 2.22, N17 2.43", "B6": "N17 1.46, N20 1.54, N16 1.56"}, "bader_charges_e": {"Ga3": 0.64, "B6": 2.25}, "gap_eV": {"r²SCAN+rVV10": 1.36, "HSE06-D3(BJ)": 1.93}, "band_edges_from_the_vacuum_eV": {"r²SCAN+rVV10": {"highest_filled": -5.33, "lowest_empty": -3.97}, "HSE06-D3(BJ)": {"highest_filled": -5.53, "lowest_empty": -3.6}}, "dipole_e_Å": 0.61, "other_bonds_since_the_reactants": "Ga3–N17 parted"}, {"state": "the leaving gas", "is": "a molecule of CH₄", "lengths_Å": {"C126–H125": 1.09}, "bonded_neighbours_Å": {"H125": "C126 1.09", "C126": "H129 1.09, H127 1.09, H128 1.09, H125 1.09"}, "bader_charges_e": {"H125": -0.01, "C126": 0.02}, "homo_lumo_gap_eV": {"r²SCAN+rVV10": 9.74, "HSE06-D3(BJ)": 10.18}}]}, "structures": {"about": "Positions in Å of the reacting groups and the atoms that hold them, with the vacuum along +z. The slab is periodic in its plane, so two bonded atoms may be printed a cell apart. The minima and saddles are r²SCAN+rVV10's.", "the path's start": "Ga1 3.66 0.10 16.04; Ga3 1.00 1.64 16.51; B6 3.63 3.18 16.30; N13 1.80 0.00 15.77; N15 -0.87 1.58 15.76; N16 4.48 1.81 15.75; N17 2.08 3.18 15.77; N20 4.48 4.55 15.76; H125 0.90 1.63 18.05; C126 3.68 3.17 17.90; H127 3.19 2.29 18.32; H128 4.69 3.19 18.30; H129 3.15 4.03 18.33", "saddle 1": "Ga1 3.62 0.32 16.33; Ga3 0.95 1.62 16.50; B6 3.63 3.00 16.09; N13 1.80 0.02 15.79; N15 -0.90 1.57 15.72; N16 4.55 1.84 15.56; N17 2.11 3.12 15.75; N20 4.43 4.46 15.85; H125 0.66 1.72 18.01; C126 3.53 2.05 17.97; H127 4.09 1.28 18.53; H128 4.25 2.88 18.13; H129 2.62 2.27 18.52", "saddle 2": "Ga1 3.57 0.13 16.34; Ga3 1.01 1.54 16.75; B6 3.66 3.20 15.84; N13 1.79 -0.05 15.71; N15 -0.87 1.56 15.81; N16 4.43 1.88 15.75; N17 2.18 3.23 15.73; N20 4.47 4.51 15.75; H125 2.40 0.97 17.91; C126 3.47 0.36 18.50; H127 4.40 -0.23 18.40; H128 3.79 1.26 19.02; H129 2.83 -0.26 19.13", "the path's end": "Ga1 3.61 0.14 16.14; Ga3 0.91 1.58 16.94; B6 3.66 3.22 15.84; N13 1.78 -0.02 15.80; N15 -0.93 1.53 15.76; N16 4.45 1.88 15.75; N17 2.21 3.27 15.72; N20 4.50 4.53 15.75; H125 3.55 1.08 18.35; C126 3.67 0.13 18.88; H127 4.29 -0.60 18.36; H128 4.19 0.37 19.80; H129 2.69 -0.29 19.08"}, "notes_on_the_results": {"doubts": ["The barrier counts from intermediate 1, in which a bond has already changed, and which lies 0.60 eV below the surface from which the reaction energy counts."]}, "run_times": ["relaxations with the learned potential PET-MAD and D3(BJ) (129 atoms): 30 s on 8 vCPUs (Intel Xeon).", "search for the step's paths with the learned potential PET-MAD and D3(BJ) (129 atoms): 3,589 s on 16 vCPUs (Intel Xeon).", "r²SCAN+rVV10 relaxation in our DFT code, with the learned potential PET-MAD choosing the steps, 3 runs (124 to 129 atoms): 109 to 330 s each on 16 vCPUs (AMD EPYC, Intel Xeon).", "r²SCAN+rVV10 single point in our DFT code, with a search for lower electronic states, 9 runs (124 to 129 atoms): 140 to 1,215 s each on 16 vCPUs (AMD EPYC, AMD EPYC 9R45, Intel Xeon, Intel Xeon 6975P-C).", "r²SCAN+rVV10 search for saddles and their ends in our DFT code, with the learned potential PET-MAD choosing the steps (129 atoms): 4,474 s on 16 vCPUs (AMD EPYC).", "r²SCAN+rVV10 relaxation of a molecule in our DFT code, with the learned potential PET-MAD choosing the steps (5 atoms): 31 s on 8 vCPUs (Intel Xeon).", "r²SCAN+rVV10 single point of a molecule in our DFT code, with a search for lower electronic states (5 atoms): 41 s on 8 vCPUs (Intel Xeon).", "rev-vdW-DF2 single point of a molecule in our DFT code, with a search for lower electronic states (5 atoms): 29 s on 8 vCPUs (Intel Xeon).", "RPBE single point of a molecule in our DFT code, with a search for lower electronic states (5 atoms): 14 s on 8 vCPUs (Intel Xeon).", "HSE06-D3(BJ) single point of a molecule in our DFT code, with a search for lower electronic states (5 atoms): 30 s on 8 vCPUs (Intel Xeon).", "ωB97M-V single point of a molecule in our DFT code, with a search for lower electronic states (5 atoms): 85 s on 8 vCPUs (Intel Xeon).", "rev-vdW-DF2 single point in our DFT code, with a search for lower electronic states (129 atoms): 228 s on 16 vCPUs (Intel Xeon).", "RPBE single point in our DFT code, with a search for lower electronic states (129 atoms): 104 s on 16 vCPUs (AMD EPYC).", "HSE06-D3(BJ) single point in our DFT code, with a search for lower electronic states (129 atoms): 32 s on one H100.", "ωB97M-V single point in our DFT code, with a search for lower electronic states (129 atoms): 72 s on one H100.", "rev-vdW-DF2 single points on 5 structures in our DFT code, with a search for lower electronic states (129 atoms): 1,017 s on 16 vCPUs (AMD EPYC).", "RPBE single points on 5 structures in our DFT code, with a search for lower electronic states (129 atoms): 1,454 s on 16 vCPUs (Intel Xeon).", "HSE06-D3(BJ) single points on 5 structures in our DFT code, with a search for lower electronic states (129 atoms): 127 s on one H100.", "ωB97M-V single points on 5 structures in our DFT code, with a search for lower electronic states (129 atoms): 344 s on one H100.", "r²SCAN+rVV10 force constants by finite differences in our DFT code, 6 runs (124 to 129 atoms): 753 to 1,967 s each on 16 vCPUs (AMD EPYC, Intel Xeon).", "r²SCAN+rVV10 force constants by finite differences in our DFT code (5 atoms): 198 s on 8 vCPUs (Intel Xeon)."]}